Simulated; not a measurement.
{"formula": "Sc4Ni2RhGa", "space_group": "R-3m", "property": "Bader charges", "method": {"name": "r²SCAN, with Bader's analysis of the density", "program": "our DFT code", "known_error": "In our tests on over 100 crystals, our DFT code's and VASP's mean charges of an element differed by 0.01 e in the median, and by about 0.3 e at most, in perchlorates, where our DFT code's match a calculation with all the electrons."}, "notes": ["A Bader charge is not an oxidation state: in a salt it's usually smaller, and in an alloy it also counts how the atoms share the space.", "Our own script averages the atoms' charges, and gives any maximum of the density on a bond between two like atoms of a non-metal or metalloid to those atoms.", "Electrons between the atoms, as in an electride, count as an atom's unless the density has a maximum there."], "caution": "The crystal's structure or ground state is in some doubt; see the notes after the results.", "values": {"mean_charges_e": {"Sc": 1.51, "Ni": -1.32, "Rh": -1.99, "Ga": -1.41}, "mean_basin_volumes_Å3": {"Sc": 10.9, "Ni": 20.4, "Rh": 25.5, "Ga": 23.5}}, "structure": {"cell": {"a": 4.546, "c": 22.371}, "sites": [["Sc", "6c", 0, 0, 0.1217], ["Sc", "6c", 0, 0, 0.3726], ["Ni", "6c", 0, 0, 0.2485], ["Rh", "3a", 0, 0, 0], ["Ga", "3b", 0, 0, 0.5]], "relaxed_in": "r²SCAN", "starting_structure": "a calculated one from the Alexandria database"}, "ground_state": {"method": "r²SCAN", "program": "our DFT code", "energy_above_hull_meV_per_atom": 31, "magnetic_order": "antiferromagnetic"}, "notes_on_the_results": {"notes": ["The remaining notes are on the crystal's structure and ground state.", "Only some starts reach its moments, and DFT often gives such a metal moments that the real one lacks, so this one's may not be real."]}, "run_times": {"this_property": ["Our DFT code, r²SCAN single point with Bader charges (8 atoms, 864 k-points, spin-polarised): 44 s on 16 vCPUs (AMD EPYC)."]}}